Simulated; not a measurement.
{"formula": "C11H8Cl2N2OS", "space_group": "P-1", "property": "band gap", "method": {"name": "HSE06, without phonons or spin–orbit coupling, but for the values that name the coupling", "program": "dft", "known_error": "In our tests on crystals of molecules or rare-gas atoms, HSE06's gap was 2 to 4.6 eV narrower than our G₀W₀'s and 3.8 narrower than one measured band gap, though 0.3 above one edge of absorption."}, "notes": ["Coordinates of k are in the reciprocal axes of the conventional cell."], "structure": {"cell": {"a": 5.311, "b": 10.26, "c": 10.568, "alpha": 86.21, "beta": 85.92, "gamma": 87.33}, "sites": [["C", "2i", 0.0123, 0.1907, 0.1057], ["C", "2i", 0.0683, 0.0494, 0.761], ["C", "2i", 0.1028, 0.1808, 0.6941], ["C", "2i", 0.1201, 0.0314, 0.2689], ["C", "2i", 0.1219, 0.7243, 0.2828], ["C", "2i", 0.1668, 0.15, 0.2026], ["C", "2i", 0.1861, 0.8828, 0.9236], ["C", "2i", 0.2219, 0.0026, 0.8572], ["C", "2i", 0.2895, 0.5124, 0.3559], ["C", "2i", 0.3454, 0.6344, 0.675], ["C", "2i", 0.4885, 0.3305, 0.4236], ["H", "2i", 0.0397, 0.3991, 0.572], ["H", "2i", 0.1337, 0.1728, 0.5912], ["H", "2i", 0.1692, 0.6833, 0.7048], ["H", "2i", 0.2704, 0.2244, 0.7254], ["H", "2i", 0.3177, 0.2093, 0.2267], ["H", "2i", 0.3035, 0.8476, 0.9994], ["H", "2i", 0.3732, 0.0628, 0.88], ["H", "2i", 0.4892, 0.755, 0.512], ["O", "2i", 0.3011, 0.7449, 0.2059], ["N", "2i", 0.1057, 0.6105, 0.3568], ["N", "2i", 0.2802, 0.4128, 0.4409], ["S", "2i", 0.4493, 0.4908, 0.7518], ["Cl", "2i", 0.0694, 0.3394, 0.0232], ["Cl", "2i", 0.3026, 0.9853, 0.396]], "relaxed_in": "r²SCAN+rVV10", "starting_structure": "a measured one from the Crystallography Open Database"}, "values": {"band_gap_eV": 4.47, "gap_type": "direct", "valence_top_at": "zone-boundary point k = (0.5, 0, 0)", "conduction_bottom_at": "zone-boundary point k = (0.5, 0, 0)", "least_direct_gap_eV": 4.47, "band_gap_with_spin_orbit_eV": 4.47}, "ground_state": {"method": "r²SCAN+rVV10", "program": "dft", "energy_above_hull_meV_per_atom": 299, "band_gap_eV": 3.67, "magnetic_order": "none"}, "notes_on_the_results": {"notes": ["Spin–orbit coupling doesn't change the gap in r²SCAN on this structure, and so is taken not to change HSE06's."]}, "run_times": {"this_property": ["HSE06 single point with band energies (50 atoms, 12 k-points, bands at 4 k-points): 35 s on 32 vCPUs (Intel Xeon).", "r²SCAN single point, 2 runs (50 atoms): 12 s (20 k-points) and 14 s (72 k-points) on 16 vCPUs.", "r²SCAN single point with band energies, 2 runs (50 atoms, 20 k-points): 11 s (bands at 7 k-points) and 22 s (bands at 74 k-points) on 16 vCPUs (Intel Xeon).", "r²SCAN+SOC single point with band energies (50 atoms, 20 k-points, with a search for the band edges over many further k-points): 55 s on 16 vCPUs (Intel Xeon).", "Together these used 49 vCPU-minutes.", "Of these, the runs added for a study of the band edges with spin–orbit coupling (methods run: r²SCAN, r²SCAN+SOC) used 30 vCPU-minutes.", "A calculation may also rest on runs that weren't added for it."]}}